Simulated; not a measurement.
{"material": "amorphous Sc₀.₆Ti₀.₄O₁.₇ on monolayer MoS₂", "family": "amorphous insulators on monolayer channels", "design": {"channel": "MoS2", "host": "Sc", "guest": "Ti", "share": 0.4, "nitrogen": 0}, "what": "band alignment of amorphous Sc₀.₆Ti₀.₄O₁.₇ and monolayer MoS₂, as the mean of 16 stacks", "method": "A stack is periodic, with one perfect trigonal prismatic sheet of 12 formula units between the two faces of a film of the insulator. The film was melted and quenched alone by the learned potential PET-MAD, with every mass set to 25 u, and four hydrogens on each face, which extra anions balance (two H₂O in an oxide). Restraints kept it within 21 Å, the anions apart, and each hydrogen on an anion near its face. That potential, with D3's dispersion, laid the sheet on the film and set the stack's height. Then r²SCAN+rVV10 relaxed its atoms for up to about eight steps at Γ, and r²SCAN at one other k-point lined up the sheet and the film's middle by the potentials at their atoms. The insulator's edges are medians over 6 cells of the glass alone, which PET-MAD quenched and r²SCAN relaxed. They are from PBE0 with 1/ε∞ of exact exchange, in one snapshot of PET-MAD's zero-point and 300 K vibrations. The sheet is cut from the 2H crystal, as r²SCAN+rVV10 relaxes that. Its edges are the free sheet's in HSE06, each moved as spin–orbit coupling moves r²SCAN's. The code is our DFT code, but for the crystal, the spin–orbit shifts and the glass's ε∞, which are VASP's. The optical permittivity is from r²SCAN in VASP.", "check_against_measurements": {"summary": "This method failed its check, against 20 barriers for holes by photoemission on MoS₂ and WS₂ of one or more layers. A change of insulator was 1.31 eV off (root mean square), where 0.5 was allowed and predicting no change gives 1.28. The values were 1.0 eV off, and the worst, one each of TiO₂ and ZnO, 2.5 eV. Three changes of channel on silica were 0.95 eV off, against 0.57. Six conduction edges by internal photoemission were from 0.4 eV too low to 1.4 eV too high. These figures are from before hydrogen was tethered to the anions in the melt. The channel's gap, which the barrier for electrons subtracts, is unchecked, as are the density, the permittivity and the bonds.", "properties": {}}, "caveats": ["The barriers rest on the dipoles of the film's faces, which the potential and the assumed amount of hydrogen set, and the standard errors leave that out. The potential feels no long-range field, and nothing keeps a film unpolarised. So a stack's barriers are for the film's middle, between faces whose own can differ by 2 eV. An insulator that is grown on a sheet may meet it quite differently, and its screening of the sheet's gap isn't included.", "A stack has a gap if r²SCAN gives it over 0.3 eV at its one k-point. The others are averaged in, and the mean is unsound if they are the majority.", "By our own rule, a cell is partly crystallised if its cations' strongest Bragg peak is over half a perfect crystal's. Glassy ones have 0.15 to 0.4 of it, and some lie between.", "The hybrid's gaps of these glasses can miss those of real films by about 2 eV either way. Silica's is 9.9 eV against a measured 8.9 (Afanas'ev and Stesmans, 2000).", "The quick quench leaves defects in some films, such as molecules of water, or silicon with under four anions."], "percent_of_stacks_with_a_gap": 100.0, "channel_gap_ev": 2.088, "values": {"electron_barrier_ev": 1.557, "hole_barrier_ev": 1.588, "insulator_gap_ev": 5.233, "density_g_cm3": 3.516, "optical_permittivity": 4.293}, "standard_errors_of_sampling": {"electron_barrier_ev": 0.089, "hole_barrier_ev": 0.083, "insulator_gap_ev": 0.055, "density_g_cm3": 0.031, "optical_permittivity": 0.073}, "standard_deviation_between_stacks_ev": 0.319, "with_the_glass_edges_from": {"r2scan": {"electron_barrier_ev": 0.795, "hole_barrier_ev": 0.801}, "hse06": {"electron_barrier_ev": 1.377, "hole_barrier_ev": 1.441}, "dielectric_dependent_pbe0_at_rest": {"electron_barrier_ev": 1.685, "hole_barrier_ev": 1.747}}, "partly_crystallised_but_counted_with_the_rest": {"stacks": "0 of 16", "cells_of_the_glass": "0 of 6"}, "estimate_for_four_sheets": {"how": "No such stack was calculated. Four free sheets' edges are placed by the potentials at their outermost sheet's atoms, in the monolayer's line-up. They are from a 6×6 k-mesh, which can widen the gap by about 0.1 eV.", "electron_barrier_ev": 1.565, "hole_barrier_ev": 2.128, "channel_gap_ev": 1.541}, "definitions": "The barrier for holes is the channel's valence edge less the insulator's, and that for electrons is the insulator's conduction edge less the channel's. By our own rule, the glass's valence edge passes over one filled level for every 20 anions, which in oxides usually puts it 0.2 to 0.7 eV under the highest, and with nitrogen can put it further. Its conduction edge passes over up to as many empty levels that are spread over fewer than ten atoms.", "run_times": ["r²SCAN and HSE06 on the channel in our DFT code, 2 runs (3 to 12 atoms): 8 to 30 s each on 16 vCPUs (AMD EPYC, Intel Xeon).", "melt, quench and vibrations of the glass with PET-MAD, 6 runs (108 atoms): 1,281 to 2,616 s each on 4 vCPUs (AMD EPYC, Intel Xeon).", "r²SCAN relaxation of the glass in our DFT code, 6 runs (108 atoms): 129 to 663 s each on 16 vCPUs (AMD EPYC, Intel Xeon).", "levels of the glass in our DFT code, once with HSE06 and twice with dielectric-dependent PBE0, 6 runs (108 atoms): 391 to 522 s each on 16 vCPUs (AMD EPYC, Intel Xeon).", "melt and quench of the film with PET-MAD, 16 runs (128 atoms): 1,856 to 2,106 s each on 4 vCPUs (AMD EPYC).", "relaxation of the sheet on the film with PET-MAD and D3, 16 runs (164 atoms): 491 to 1,086 s each on 4 vCPUs (AMD EPYC).", "r²SCAN+rVV10 relaxation of the stack in our DFT code, 16 runs (164 atoms): 78 to 210 s each on 16 vCPUs (AMD EPYC, Intel Xeon)."]}